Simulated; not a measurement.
{"formula": "Mg3GeI8", "space_group": "R-3m", "property": "orbital make-up of the electronic states", "method": {"name": "r²SCAN+rVV10, with Löwdin's projections of the states", "program": "our DFT code", "known_error": "In our tests on 61 crystals, our DFT code and VASP agreed within 0.05 eV on a centre and 1 point on a share nine times in ten, but another choice of orbitals often changes a share by 10 to 60% of itself, and typically moves a centre by 0.1 eV, or by 0.3 for an early metal's d and 0.7 for a metal's p."}, "notes": ["Our DFT code projects the states on free atoms' orbitals, made orthogonal by Löwdin's method, and our own script averages over energy, so counts and shares are approximate.", "A shell's centre is the mean energy of the middle 80% of its filled states, over all its element's atoms, and its marks are the means around their 10% and 90% points. Its count includes its share of the bonds, so a formally empty shell has one too.", "Energies are from the valence-band top, and states are counted down to −17 eV. A shell may have gaps between its marks, so its centre is a mean and needn't be a level. Weight in a distant band can pull a mark far out, and the centre too.", "The shares of the highest filled and the lowest empty state are means over any states that are degenerate with them. Those within 0.3 eV can differ, since a flatter band nearby can outweigh that state.", "The rest of the states lies in shells that aren't named, such as most elements' outer s, or in no orbital, as between the atoms. Most metals' empty p shells aren't projected on, so their neighbours' counts and shares take in part of that weight.", "These states are calculated without spin–orbit coupling, which would split I 5p.", "The remaining notes are on the crystal's structure and ground state.", "The gap of a halide in r²SCAN+rVV10 is typically 25 to 35% too narrow, by our tests."], "structure": {"cell": {"a": 8.356, "c": 20.709}, "sites": [["Mg", "9d", 0.5, 0, 0.5], ["Ge", "3b", 0, 0, 0.5], ["I", "6c", 0, 0, 0.247], ["I", "18h", 0.1634, 0.8366, 0.085]], "relaxed_in": "r²SCAN+rVV10", "starting_structure": "a calculated one from the Alexandria database"}, "values": {"filled_shells": {"Ge 4s": {"electrons_per_atom": 2.0, "centre_eV": -6.37, "lower_mark_eV": -9.5, "upper_mark_eV": -0.2}, "Ge 4p": {"electrons_per_atom": 1.9, "centre_eV": null, "lower_mark_eV": null, "upper_mark_eV": -1.9}, "I 5p": {"electrons_per_atom": 5.5, "centre_eV": -2.09, "lower_mark_eV": -3.8, "upper_mark_eV": -0.9}}, "shares_within_0.3_eV_of_the_valence_band_top_percent": {"I 5p": 78, "Ge 4s": 20, "the rest": 2}, "shares_within_0.3_eV_of_the_conduction_band_bottom_percent": {"Ge 4p": 63, "I 5p": 21, "the rest": 15}, "shares_of_the_highest_filled_state_percent": {"I 5p": 78, "Ge 4s": 20, "the rest": 1}, "shares_of_the_lowest_empty_state_percent": {"Ge 4p": 65, "I 5p": 19, "the rest": 16}}, "ground_state": {"method": "r²SCAN+rVV10", "program": "our DFT code", "energy_above_hull_meV_per_atom": 3, "magnetic_order": "none"}, "notes_on_the_results": {"notes": ["Part of Ge 4p lies far down, among the s bands, which pull its lower mark down to −11.7 eV, and can pull its centre too, which comes out at −3.89 eV, so neither is given as a value.", "The remaining notes are on the crystal's structure and ground state.", "The crystal's relaxation began in space group C2/m with 12 atoms in the primitive cell, and ended within 0.03 Å of the higher symmetry of space group R-3m."]}, "run_times": {"this_property": ["Our DFT code, r²SCAN+rVV10 single point with density of states (12 atoms, 5×5×5 k-mesh, 10×10×10 k-mesh for the density of states): 77 s on 16 vCPUs (Intel Xeon)."]}}